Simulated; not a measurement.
{"formula": "FeTe2", "space_group": "Pnnm", "property": "point defect", "of": {"defect": "N on Te's site"}, "method": {"name": "HSE06 supercell at one k-point, with the atoms held where r²SCAN left them after a search in PBEsol, and corrected for its size", "program": "VASP 6.6.1, with our DFT code for the band gap and the permittivities, and pydefect 0.10.1 for the correction", "known_error": "Only two deep acceptors' levels were checked, which were 0.06 and 0.13 eV deeper than measured."}, "notes": ["Charges from +1 to −1 were calculated, in a supercell of 48 atoms whose images lie 10.5 Å apart. There, at one mean-value k-point, away from Γ, VASP relaxed 13 defect structures with PBEsol, and then, with r²SCAN, the best at each charge that the defect held. A relaxation stops, often at its first step in the second functional, once it is predicted to gain under 4 meV more in the first or 8 meV in the second, and that gain is counted. One that runs out of steps may have up to 50 meV left. The size correction (after Kumagai and Oba) uses a static permittivity of 21 to 32 by axis.", "HSE06 may make the gap of a non-magnetic compound of Fe far too wide, as it does pyrite's by over 1 eV, so levels may lie nearer one edge or both than is given."], "caution": "Some of these results are doubtful; see the notes after them.", "structure": {"cell": {"a": 5.246, "b": 6.246, "c": 3.88}, "sites": [["Fe", "2a", 0, 0, 0], ["Te", "4g", 0.2241, 0.363, 0]], "relaxed_in": "r²SCAN", "starting_structure": "a calculated one from the Materials Project"}, "values": {"host_band_gap_eV": 1.09, "stable_charges": null, "transition_levels": null}, "ground_state": {"method": "r²SCAN", "program": "our DFT code", "energy_above_hull_meV_per_atom": 25, "magnetic_order": "none"}, "notes_on_the_results": {"notes": ["VASP then ran HSE06 on three of the defect's structures and on the perfect cell, with the atoms held. Those are the states that were stable in r²SCAN or might become so, and the hybrid hasn't tested any other charge. The valence-band top is the perfect cell's highest level, moved by r²SCAN's step from its k-point to the true top, and the gap of 1.1 eV is HSE06's by our DFT code. These values leave out spin–orbit coupling, which narrows the ground state's gap by 0.02 eV.", "The defect seems to be neutral at every Fermi level, with no level found in the gap. No positive state was found to be stable in the gap. No negative state was found to be stable in the gap.", "Counting from the valence-band top, the study from r²SCAN's energies, in the same gap, has (+1/0) at 0.28 eV; (0/−1) at 0.87 eV.", "At a charge of 0, with one unpaired electron and 69% of the atoms' spin on two Fe, it has 2 Fe at 1.72 to 1.74 Å, where Te had 3 Fe at 2.56 Å and 1 Te at 2.91 Å (of which 1 Fe is now 3.28 Å away and 1 Te is now 3.20 Å away), and lies 0.8 Å off the site, and one Fe atom has moved 0.9 Å towards the defect's site.", "At a charge of 0, HSE06 leaves a force of 1.5 eV/Å, net of any in the perfect cell, on an atom, so that state might gain up to some tenths of an eV by relaxing.", "At a charge of 0 the host's own atoms have taken moments in the hybrid, which the runs without spin lack. That can make it far too stable, so these levels and energies can't be trusted. This method has missed carriers that trap themselves on low-spin Co in its oxides, so it may miss one on Fe here, and a level near a band edge may in truth be deeper.", "In our runs such a defect very seldom keeps an odd electron at every Fermi level, so another stable charge and its level may well have been missed. Only the nearest neighbours are listed, so longer bonds may be left out.", "The remaining notes are on the crystal's structure and ground state.", "In r²SCAN, a gap as narrow as this crystal's is often half the real one, or less."]}, "run_times": {"this_property": ["Our DFT code, r²SCAN single point (6 atoms, 72 k-points): 6 s on 4 vCPUs (AMD EPYC).", "Our DFT code, HSE06 single point with band energies (6 atoms, 175 k-points, bands at 8 k-points): 2.1 min on 16 vCPUs (AMD EPYC).", "Our DFT code, r²SCAN single point with band energies (6 atoms, 180 k-points, bands at 4 k-points): 8 s on 4 vCPUs (AMD EPYC).", "Our DFT code, r²SCAN DFPT Γ-point phonons, permittivity and Born charges with their ground state (6 atoms, 200 k-points, further k-points of its own for the field's response): 41 s on 16 vCPUs (AMD EPYC).", "pydefect, finite-size charge corrections, 13 runs: 2 to 3 s each on 4 vCPUs, summing to 29 s.", "Its runs, timed or not, include those on the perfect crystal, and the semilocal search for the defect's structures."]}}